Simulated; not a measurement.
{"formula": "FeCo", "space_group": "P4mm", "property": "orbital make-up of the electronic states", "method": {"name": "r²SCAN, with Löwdin's projections of the states", "program": "our DFT code", "known_error": "In our tests on 61 crystals, our DFT code and VASP agreed within 0.05 eV on a centre and 1 point on a share nine times in ten, but another choice of orbitals often changes a share by 10 to 60% of itself, and typically moves a centre by 0.1 eV, or by 0.3 for an early metal's d and 0.7 for a metal's p."}, "notes": ["Our DFT code projects the states on free atoms' orbitals, made orthogonal by Löwdin's method, and our own script averages over energy, so counts and shares are approximate.", "A shell's centre is the mean energy of the middle 80% of its filled states, over all its element's atoms, and its marks are the means around their 10% and 90% points. Its count includes its share of the bonds, so a formally empty shell has one too.", "Energies are from the Fermi level, and states are counted down to −12 eV. A shell may have gaps between its marks, so its centre is a mean and needn't be a level. Weight in a distant band can pull a mark far out, and the centre too.", "Densities of states are of both spins, and are converged to about 5%, except beside narrow peaks and in dips. Those at the Fermi level are averaged over about 0.1 eV, so beside a steep edge they take in its tail.", "The rest of the states lies in shells that aren't named, such as most elements' outer s, or in no orbital, as between the atoms. Most metals' empty p shells aren't projected on, so their neighbours' counts and shares take in part of that weight.", "The remaining notes are on the crystal's structure and ground state.", "r²SCAN puts the magnetic metals Cr, Fe and Co too low in energy beside many of their compounds, so one that has been made can seem unstable, most of all where that element is among its competing phases.", "r²SCAN can give a metal moments that are too large, or that the real one lacks, and can choose the wrong order."], "values": {"filled_shells": {"Fe 3d": {"electrons_per_atom": 6.7, "centre_eV": -3.27, "lower_mark_eV": -5.3, "upper_mark_eV": -1.5}, "Co 3d": {"electrons_per_atom": 7.8, "centre_eV": -2.98, "lower_mark_eV": -5.1, "upper_mark_eV": -1.5}}, "states_at_the_fermi_level_per_eV_per_atom": 0.43, "mean_states_per_eV_per_atom_in_ranges_from_the_fermi_level": {"−1.5 to 0 eV": 0.53, "−0.3 to 0 eV": 0.32, "0 to 0.3 eV": 0.52, "0 to 1.5 eV": 1.02}, "shares_at_the_fermi_level_percent": {"Co 3d": 44, "Fe 3d": 34, "the rest": 22}, "states_at_the_fermi_level_per_eV_per_atom_of_its_element": {"Fe 3d": 0.29, "Co 3d": 0.38}}, "structure": {"cell": {"a": 2.827, "c": 11.419}, "sites": [["Fe", "1a", 0, 0, 0], ["Fe", "1a", 0, 0, 0.2486], ["Fe", "1a", 0, 0, 0.4986], ["Fe", "1b", 0.5, 0.5, 0.8674], ["Co", "1a", 0, 0, 0.7463], ["Co", "1b", 0.5, 0.5, 0.1236], ["Co", "1b", 0.5, 0.5, 0.3722], ["Co", "1b", 0.5, 0.5, 0.6204]], "relaxed_in": "r²SCAN", "starting_structure": "a calculated one from the Alexandria database"}, "ground_state": {"method": "r²SCAN", "program": "our DFT code", "energy_above_hull_meV_per_atom": 45, "magnetic_order": "ferromagnetic"}, "notes_on_the_results": {"notes": ["Within 1.5 eV of the Fermi level the density of states, per eV and atom and averaged over about 0.1 eV, is highest (1.75) at +1.45 eV. Within 1.5 eV of the Fermi level it is lowest (0.22) at −0.35 eV.", "The remaining notes are on the crystal's structure and ground state.", "The crystal lies 45 meV per atom above another structure of this formula, a measured one (COD 9004229) in space group Pm-3m."]}, "run_times": {"this_property": ["Our DFT code, r²SCAN single point with density of states (8 atoms, 507 k-points, 3,174-point k-mesh for the density of states, spin-polarised): 1.7 min on 16 vCPUs (Intel Xeon)."]}}